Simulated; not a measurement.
{"formula": "KMgF3", "space_group": "Pm-3m", "property": "the elastic constants, and the bulk, shear and Young's moduli, in a hybrid", "method": {"name": "small strains in a hybrid, starting from the crystal as relaxed in r²SCANh", "program": "dft", "run_in": "r²SCANh", "as_run": ["The DFT code strained the relaxed crystal in r²SCANh. Its stresses are corrected for a coarse k-mesh by runs of r²SCAN."], "in_general": "The crystal is strained slightly along each independent direction, in the hybrid that relaxed it and its own magnetic order. Each cell's atoms are relaxed on a coarse k-mesh, and r²SCAN's change of stress on a fine one corrects for that, except in a magnetic or correlated insulator, or where a strain nearly closes r²SCAN's gap. The moduli are Hill's means at 0 K. The DFT code relaxes the crystal and each strained cell's atoms, and gives the stresses. Our own scripts combine them and fit the constants."}, "notes": ["The DFT code strained the relaxed crystal in r²SCANh. Its stresses are corrected for a coarse k-mesh by runs of r²SCAN."], "values": {"bulk_modulus_in_GPa": 80, "shear_modulus_in_GPa": 52, "Young's_modulus_in_GPa": 129}, "structure": {"cell": {"a": 3.971}, "sites": [["K", "1a", 0, 0, 0], ["Mg", "1b", 0.5, 0.5, 0.5], ["F", "3c", 0, 0.5, 0.5]], "relaxed_in": "r²SCANh", "starting_structure": "a measured one from the Crystallography Open Database"}, "notes_on_the_results": {"notes": ["Elastic constants in GPa (atoms relaxed under strains of about 1%): C₁₁ = 152, C₁₂ = 43.3, C₄₄ = 51.2.", "A polycrystal, by Hill's mean: bulk modulus 79.5 GPa, shear modulus 52.5 GPa, Young's modulus 129 GPa, Poisson's ratio 0.23.", "Held at the hybrid's lattice and not its own, and with its atoms relaxed, r²SCAN gives a bulk modulus of 80.8 GPa and a shear modulus of 52.6 GPa."]}, "run_times": {"this_calculation": ["r²SCAN relaxation in a fixed cell for the elastic constants, 3 runs (5 atoms, 250 k-points, 1 step): 2 to 4 s each on 4 vCPUs (AMD EPYC), summing to 9 s.", "r²SCANh relaxation in a fixed cell for the elastic constants, 2 runs (5 atoms, 54 k-points, 1 step): 9 to 11 s each on 16 vCPUs.", "r²SCAN single point for the elastic constants, 4 runs (5 atoms): from 1 s (54 k-points) to 2 s (250 k-points) on 4 vCPUs (AMD EPYC), summing to 6 s.", "Together these used 6.3 vCPU-minutes."]}}